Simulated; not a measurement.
{"formula": "Hf2ZrN2", "space_group": "R-3m", "property": "surface energy and work function", "of": {"face": "(0 0 0 1)", "termination": "Hf, with N at 1.30 Å beneath it as cut"}, "method": {"name": "r²SCAN on a slab", "program": "dft", "known_error": "In our r²SCAN tests, work functions were 0.2 eV too low on average and up to 0.7 (37 faces of 16 crystals), and five elements' mean surface energies within 21% of measurement; compounds' are untested."}, "notes": ["The surface stress is rough: in our test on one face of a metal, it went from 0.8 to 1.9 N/m with the mesh and the thickness.", "The cut breaks 33.2 Hf–Hf (3.15 Å) bonds per nm², for the two new faces together.", "The slab is bare and stoichiometric. A learned potential (PET-OMat) chose its cut and starting positions, from which r²SCAN relaxed it. A reconstruction may have been missed, and no other thickness was tried.", "The values leave out spin–orbit coupling."], "structure": {"cell": {"a": 3.23, "c": 23.367}, "sites": [["Hf", "6c", 0, 0, 0.221], ["Zr", "3a", 0, 0, 0], ["N", "6c", 0, 0, 0.3903]], "relaxed_in": "r²SCAN", "starting_structure": "a calculated one, made by putting other elements into a structure from the Materials Project or the Crystallography Open Database and relaxing it with the learned potential PET-OMat", "slab": {"atoms": 10, "thickness_A": 15.6, "surface_cell": {"a": 3.23, "b": 3.23, "gamma": 120.0}}}, "values": {"surface_energy_J_per_m2": 2.59, "work_function_eV": 4.66, "tensile_surface_stress_averaged_over_directions_N_per_m": 2.7, "outer_atoms_move_out_from_slab_middle_A": {"Hf": -0.03}}, "ground_state": {"method": "r²SCAN", "program": "dft", "energy_above_hull_meV_per_atom": 0, "magnetic_order": "none"}, "run_times": {"this_property": ["The learned potential PET-OMat, first guess at the structure, which DFT may not use (5 atoms): 11 s on 4 vCPUs (AMD EPYC).", "The learned potential PET-OMat, screening and relaxations of candidate slabs, 3 runs (at most 112 atoms): from 27 s (1 face) to 2.4 min (14 faces) on 16 vCPUs (AMD EPYC), summing to 3.4 min.", "r²SCAN relaxation in a fixed cell, 3 runs (cell with vacuum): from 9 s (10 atoms, 144 k-points, 6 steps) to 57 s (30 atoms, 48 k-points, 7 steps) on 16 vCPUs, summing to 2.0 min.", "r²SCAN single point, 2 runs (30 atoms, cell with vacuum): 50 s (119 k-points) and 55 s (102 k-points) on 16 vCPUs (AMD EPYC).", "r²SCAN single point, 4 runs: from 17 s (10 atoms, 289 k-points, cell with vacuum) to 76 s (5 atoms, 2,856 k-points) on 4 vCPUs (AMD EPYC), summing to 3.4 min.", "Together these used 2.1 vCPU-hours.", "These runs were for 3 cuts of its faces together."]}}